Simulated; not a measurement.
{"formula": "CeRhAs", "space_group": "Pnma", "property": "the elastic constants, and the bulk, shear and Young's moduli", "method": {"name": "small strains, starting from the crystal as relaxed in PBE", "program": "our DFT code", "run_in": "PBE", "as_run": ["Our DFT code strained the relaxed crystal, in PBE."], "by_quantity": ["bulk modulus: PBE, Hill's mean"], "in_general": "The cell is strained slightly along each independent direction, its atoms are relaxed, and the elastic constants are read from the stresses, in the ground state's own method and magnetic order. The moduli are Hill's means for a dense polycrystal at 0 K. They say how a perfect crystal gives at first, and nothing of when it yields or breaks. Our DFT code, VASP or ABINIT gives the forces and stresses, and our own scripts fit the constants to them. Outside our DFT code they also relax the atoms, and they correct VASP's stress for its cutoff."}, "notes": ["Our DFT code strained the relaxed crystal, in PBE."], "caution": "Some of these results are doubtful; see the notes after them.", "structure": {"cell": {"a": 7.592, "b": 4.397, "c": 7.289}, "sites": [["Ce", "4c", -0.0092, 0.25, 0.2289], ["Rh", "4c", 0.2506, 0.25, 0.5673], ["As", "4c", 0.2823, 0.25, 0.9093]], "relaxed_in": "PBE", "starting_structure": "a measured one from the Crystallography Open Database"}, "values": {"bulk_modulus_in_GPa": 103, "shear_modulus_in_GPa": 31, "Young's_modulus_in_GPa": 85}, "notes_on_the_results": {"notes": ["Elastic constants in GPa (atoms relaxed under strains of about 2%, x along a and y in the plane of a and b): C₁₁ = 103, C₁₂ = 59.2, C₁₃ = 78.1, C₂₂ = 174, C₂₃ = 146, C₃₃ = 199, C₄₄ = 29.5, C₅₅ = 34.7, C₆₆ = 36.5.", "A polycrystal, by Hill's mean: bulk modulus 103 GPa, shear modulus 31.1 GPa, Young's modulus 84.7 GPa, Poisson's ratio 0.36.", "A strain moves atoms by up to 0.07 Å, so a constant may depend on the strain's size."]}, "run_times": {"this_calculation": ["Our DFT code, PBE relaxation in a fixed cell for the elastic constants, 7 runs (12 atoms, 1,440 k-points): from 1.9 min (4 steps) to 8.8 min (6 steps) on 16 vCPUs, summing to 31 min.", "Our DFT code, PBE single point for the elastic constants (12 atoms, 1,440 k-points): 40 s on 16 vCPUs (AMD EPYC).", "Together these used 8.5 vCPU-hours."]}}